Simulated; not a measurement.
{"formula": "BaAgBiSe3", "space_group": "P2_1/m", "property": "effective masses", "method": {"name": "r²SCAN+rVV10 without spin–orbit coupling or phonons, as the bare bands' conductivity masses, averaged over each edge's carriers at 300 K", "program": "The DFT code and BoltzTraP2 26.3.1", "known_error": "Without spin–orbit coupling, masses in compounds of Tl, Pb, Bi, Po or At can be far off, and in our tests on two lead chalcogenides were about four times the measured ones or more."}, "notes": ["A carrier's mass is the harmonic mean over directions.", "The distance to the next band is the least at one k-point, among the states within 0.1 eV of the edge.", "Spin–orbit coupling on its heavy atoms can change the masses markedly.", "Values are capped at 50 mₑ. A heavier mass is only rough, and the interpolation's noise can make it far too light.", "Coordinates of k are in the reciprocal axes of the conventional cell.", "The remaining notes are on the crystal's structure and ground state.", "r²SCAN+rVV10 puts Cu's and Ag's filled d levels too high, so such a compound's gap is typically 0.6 to 1.1 eV too narrow, and can close.", "With spin–orbit coupling a gap in r²SCAN+rVV10 is usually too narrow, so it needn't be nearer the real one than the gap without."], "values": {"electron_mass_mₑ": 0.33, "electron_masses_by_direction_mₑ": {"along b": 0.15, "at 3° from a": 0.45, "at 3° from the normal to the ab plane": 11}, "electron_density_of_states_mass_mₑ": 0.85, "effective_density_of_conduction_states_at_300_K_per_cm3": 2e+19, "conduction_bottom_at": "zone-boundary point k = (0.5, 0, −0.5)", "distance_to_the_next_conduction_band_eV": 0.5, "hole_mass_mₑ": 1.3, "hole_masses_by_direction_mₑ": {"along b": 0.48, "along a": 5.4, "normal to the ab plane": "over 50"}, "hole_density_of_states_mass_mₑ": 3.3, "effective_density_of_valence_states_at_300_K_per_cm3": 1.5e+20, "valence_top_at": "Γ", "distance_to_the_next_valence_band_eV": 0.21}, "structure": {"cell": {"a": 8.703, "b": 4.304, "c": 9.486, "beta": 105.05}, "sites": [["Ag", "2e", 0.0828, 0.25, 0.0867], ["Ba", "2e", 0.2004, 0.25, 0.7516], ["Bi", "2e", 0.6769, 0.25, 0.6541], ["Se", "2e", 0.1002, 0.25, 0.3778], ["Se", "2e", 0.5547, 0.25, 0.3395], ["Se", "2e", 0.7536, 0.25, 0.9782]], "relaxed_in": "r²SCAN+rVV10", "starting_structure": "a calculated one from the Alexandria database"}, "ground_state": {"method": "r²SCAN+rVV10", "program": "dft", "energy_above_hull_meV_per_atom": 8, "magnetic_order": "none"}, "notes_on_the_results": {"notes": ["Holes, whose edge lies at Γ: 0.48 mₑ along b, 5.36 along a and 110 normal to the ab plane, with a harmonic mean of 1.31. Their density-of-states mass, with all bands and valleys, is 3.27 mₑ. At the edge's own wavevector, the next band lies 0.33 eV lower. Among the states within 0.1 eV of the edge, that vertical distance falls to about 0.21 eV."]}, "run_times": {"this_property": ["r²SCAN+rVV10 single point with band energies, 6 runs (12 atoms, 30 k-points): from 10 s (bands at 50 k-points) to 34 s (bands at 320 k-points) on 16 vCPUs (AMD EPYC), summing to 2.5 min.", "r²SCAN+rVV10 single point with band energies (12 atoms, 30 k-points, bands at 1 k-point): 11 s on 4 vCPUs (AMD EPYC).", "BoltzTraP2, band interpolation and Boltzmann transport (12 atoms, 4 bands, 687 irreducible k-points): 26 s on 4 vCPUs (AMD EPYC).", "Together these used 43 vCPU-minutes."]}}